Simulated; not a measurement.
{"formula": "KCu2NbSe4", "space_group": "Ama2", "property": "point defect", "of": {"defect": "Ba on K's site"}, "method": {"name": "r²SCAN+rVV10 supercell at one k-point, searched from several starting structures in PBEsol, corrected for its size, and set against HSE06's band edges", "program": "VASP 6.6.1, with our DFT code for the band edges and the permittivity, and pydefect 0.10.1 for the correction"}, "notes": ["Charges from +1 to −1 were calculated, in a supercell of 48 atoms whose images lie 9.5 Å apart. There, at one mean-value k-point, away from Γ, VASP relaxed eleven defect structures with PBEsol, and then, with r²SCAN+rVV10, the best at each charge that the defect held. A relaxation stops, often at its first step in the second functional, once it is predicted to gain under 4 meV more in the first or 8 meV in the second, and that gain is counted. One that runs out of steps may have up to 50 meV left. The size correction (after Kumagai and Oba) uses a static permittivity of 8.4 to 14.1 by axis.", "Only the nearest neighbours are listed, so longer bonds may be left out.", "The remaining notes are on the crystal's structure and ground state.", "r²SCAN+rVV10 puts Cu's and Ag's filled d levels too high, so such a compound's gap is typically 0.6 to 1.1 eV too narrow, and can close."], "caution": "Some of these results are doubtful; see the notes after them.", "values": {"host_band_gap_eV": 2.21, "stable_charges": [1, 0], "further_charges_may_be_stable": true, "transition_levels": [{"charges": "+1/0", "above_valence_band_eV": null, "below_conduction_band_eV": null}], "formation_energy_with_fermi_level_at_valence_band_top_eV": {"+1": -0.6, "0": null}, "formation_energy_with_fermi_level_in_mid_gap_eV": 0.51, "growth_for_these_energies": {"favours_the_defect": "most", "chemical_potentials_from_elements_at_0_K_eV": {"Ba": -4.07, "K": -2.08}, "in_equilibrium_with": ["elemental Cu", "solid Cu₃NbSe₄ from the Materials Project", "solid BaSe from the Materials Project", "solid KNb₂Se₄ (structure by analogy)"]}, "unpaired_electrons": {"+1": 0, "0": 1}}, "structure": {"cell": {"a": 7.62, "b": 18.814, "c": 5.639}, "sites": [["K", "4b", 0.25, 0.1822, 0], ["Cu", "4a", 0, 0, 0.2634], ["Cu", "4b", 0.25, 0.3929, 0.2453], ["Nb", "4b", 0.25, 0.3895, 0.7454], ["Se", "4b", 0.25, 0.2868, 0.4904], ["Se", "4b", 0.25, 0.4972, 0.4972], ["Se", "8c", 0.0089, 0.1076, 0.4964]], "relaxed_in": "r²SCAN+rVV10", "starting_structure": "a measured one from the Crystallography Open Database"}, "ground_state": {"method": "r²SCAN+rVV10", "program": "our DFT code", "energy_above_hull_meV_per_atom": 0, "magnetic_order": "none"}, "notes_on_the_results": {"notes": ["Aligned by the mean electrostatic potential, HSE06's valence-band top lies 0.42 eV below r²SCAN+rVV10's, and its conduction-band bottom 0.21 eV above r²SCAN+rVV10's, whose gap is 1.59 eV with the supercell's settings. Unless it is said below, a deep level stays put while those edges move, so its depth changes by that edge's shift.", "It isn't known whether the defect can turn negative.", "At a charge of +1, it has 9 Se at 3.36 to 3.73 Å, where K had 9 Se at 3.39 to 3.85 Å. At a charge of 0 the defect has the localised electron. 44% of its orbital is on one Nb. The Nb's 4 bonds to Se, of 2.43 to 2.47 Å, lengthen by 0.07 Å.", "The following capture's numbers are only for information, and aren't settled, since the energy of one of its two charges isn't. At a charge of 0 the defect can capture a hole from the valence-band top, which frees 1.92 eV. The atoms then move, by 1.9 amu^½ Å in mass-weighted distance, and give 0.33 eV to phonons, so the emission peaks at 1.59 eV. Of that relaxation, 0.10 eV is the correction for the cell's size, mostly for the ions' polarisation beyond it. The motion and its forces are only those within the cell. By the forces that set off that motion, the phonons' mean energy is 27 meV, and so the Huang–Rhys factor is 12. That makes the band 0.22 eV wide at half its height in the cold, and 0.32 eV at 300 K. The two states' parabolas cross 1.9 eV up, which is the classical barrier to capture without light. Any error in HSE06's gap passes into these energies.", "At a charge of −1 the extra electrons spread widely from each of the search's usual starting structures that settled in PBEsol, whose conduction band lies too low. So four distorted starting structures were relaxed again at a k-point where that band lies 0.13 eV higher. None gave a settled structure with those electrons localised in the gap. A DX centre isn't ruled out.", "These further numbers aren't settled. A state at a charge of −1 isn't counted, since this method can't put a further, loosely held electron on the same footing as the trapped first one. If it is counted, then by r²SCAN+rVV10's own states, at +1 and −1, without the trapped one, (+1/−1) lies 0.02 eV below the conduction-band bottom. A carrier in a wide orbital is counted from its band edge there, and moves with it from r²SCAN to HSE06. The energy of so spread an electron depends on the cell. At its one k-point, the perfect crystal's lowest empty level lies 0.06 eV above the conduction-band bottom.", "At a charge of 0 the electron is loosely trapped. In our tests such ones came out up to 1.1 eV deeper than in HSE06, so that charge's energy and levels aren't settled.", "These numbers aren't settled, and are only for information. With the Fermi level at the valence-band top, the formation energy came out at 1.31 eV at a charge of 0. A localised carrier's energy is from an orbital of the distorted cell without it, and moves with its band edge from r²SCAN to HSE06. Counted from the valence-band top, the runs put the level (+1/0) at 1.92 eV.", "With the Fermi level less than 0.60 eV above the valence-band top its energy is below zero, so it would form until it had pushed the Fermi level back."], "on_the_method": {"known_error": "Twenty donors' levels were 0.15 eV from measured ones on average, but the seven deeper than 0.1 eV were 0.4 off and the worst 1.4; formation energies were 0.5 eV off for Schottky and Frenkel pairs, nearly all in halides, and a like calculation of neutral oxygen vacancies was 0.8 eV off."}}, "run_times": {"this_property": ["Our DFT code, r²SCAN single point, 2 runs (16 atoms): 21 s (24 k-points) and 43 s (120 k-points) on 4 vCPUs (AMD EPYC).", "Our DFT code, r²SCAN single point with band energies (16 atoms, 24 k-points, bands at 50 k-points): 20 s on 16 vCPUs (AMD EPYC).", "Our DFT code, r²SCAN single point with band energies (16 atoms, 24 k-points, bands at 18 k-points): 38 s on 4 vCPUs (AMD EPYC).", "Our DFT code, HSE06 single point with band energies (16 atoms, 36 k-points, bands at 3 k-points): 4.2 min on 16 vCPUs (AMD EPYC).", "Our DFT code, r²SCAN single point with band energies (16 atoms, 48 k-points, bands at 4 k-points): 33 s on 4 vCPUs (Intel Xeon).", "Our DFT code, r²SCAN DFPT Γ-point phonons, permittivity and Born charges with their ground state (16 atoms, 48 k-points, further k-points of its own for the field's response): 1.9 min on 16 vCPUs (AMD EPYC).", "Our DFT code, r²SCAN DFPT Γ-point phonons with their ground state (16 atoms, 162 k-points): 2.4 min on 16 vCPUs (AMD EPYC).", "pydefect, finite-size charge corrections, 16 runs: 2 to 4 s each on 4 vCPUs (AMD EPYC), summing to 48 s.", "Its runs, timed or not, include those on the perfect crystal, and any on an element, but not those behind its hull of competing phases."]}}